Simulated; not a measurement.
{"series": "A molecule parts over two of the surface's atoms (the etchant: HX; the proton's relay: none; the surface: bare InP(110); the earlier steps: 1 × HX on one P; the atoms to which its halves are drawn: In and PH)", "what_changes": "the halogen X", "about": "These values are gathered from the members' own records, and the series may have further members that aren't given here. A pair of members is compared in the methods that have both. The methods disagree on it if two put it in opposite orders, each by more than any stated margin, and it's otherwise too close to tell if one is within that margin. Signs are counted likewise. A percentage is null where the mean size is within the margin. Agreement between methods doesn't show that they're right.", "quantities": [{"quantity": "the barrier from the lowest earlier minimum on the surface to the saddle, in eV", "methods_and_checks": ["Plane-wave PAW DFT on slabs in VASP 6.6.1, with no zero-point terms. A learned potential proposed the structures, r²SCAN+rVV10 converged them, and any other method is a single point on those. This sort of step hasn't been checked against measurements. Where 17 saddles from the same search were set against experiments, mostly for small molecules on silicon and metals, r²SCAN+rVV10's energy from the gas was off by 0.38 eV on average (70% of their mean size), and too low in 16. These checks, and any counts of repeated searches, are from calculations in our DFT code, another code. The quickest 26 of 28 steps that were searched afresh in both codes had the same sort of outcome, though in one a search found only a part of the path. Their r²SCAN+rVV10 barriers and other energies differed by a mean 0.018 eV (under 2%), and by at most 0.05 eV but for two reaction energies (0.13 and 0.28 eV), whose searches probably found different products. The other 2 weren't compared. RPBE has no dispersion term, so can put a state that dispersion binds, as it does a large adsorbed molecule, far too high. The methods' agreement is therefore also counted without it."], "members": [{"member": "F", "note": "Its own record lists a doubt. It counts from an adsorbed form off the path, and 1.03 eV of it in r²SCAN+rVV10 is only the rise from there to the path's start. Its path starts after some of the surface's atoms have changed their bonds, whose barrier wasn't calculated. Its path leads to F (on 1 In) + *PH–H, in a form 1.12 eV above the lowest product found in r²SCAN+rVV10. The barrier to that one wasn't calculated.", "r²SCAN+rVV10": 1.09, "HSE06-D3(BJ)": 1.21, "rev-vdW-DF2": 1.07, "RPBE": 1.09}, {"member": "Cl", "note": "Its own record lists a doubt.", "r²SCAN+rVV10": 0.84, "HSE06-D3(BJ)": 0.9, "rev-vdW-DF2": 0.78, "RPBE": 0.77}], "agreement": {"margin": 0.03, "all methods but RPBE": {"on_each_member's_sign": {"agree": 2, "disagree": 0}, "on_each_pair's_order": {"agree": 1, "disagree": 0}}, "all methods": {"on_each_member's_sign": {"agree": 2, "disagree": 0}, "on_each_pair's_order": {"agree": 1, "disagree": 0}}, "HSE06-D3(BJ) against r²SCAN+rVV10": {"on_each_member's_sign": {"agree": 2, "disagree": 0}, "on_each_pair's_order": {"agree": 1, "disagree": 0}, "mean_difference": 0.09, "mean_absolute_difference_as_percent_of_the_mean_size": 9.3, "mean_absolute_difference_in_changes_between_members_as_percent_of_their_mean_size": 24.0}, "rev-vdW-DF2 against r²SCAN+rVV10": {"on_each_member's_sign": {"agree": 2, "disagree": 0}, "on_each_pair's_order": {"agree": 1, "disagree": 0}, "mean_difference": -0.04, "mean_absolute_difference_as_percent_of_the_mean_size": 4.1, "mean_absolute_difference_in_changes_between_members_as_percent_of_their_mean_size": 16.0}, "RPBE against r²SCAN+rVV10": {"on_each_member's_sign": {"agree": 2, "disagree": 0}, "on_each_pair's_order": {"agree": 1, "disagree": 0}, "mean_difference": -0.035, "mean_absolute_difference_as_percent_of_the_mean_size": 3.6, "mean_absolute_difference_in_changes_between_members_as_percent_of_their_mean_size": 28.0}}}, {"quantity": "the largest rise on the whole way from the reactants to the products, any desorption included, in eV", "methods_and_checks": ["Plane-wave PAW DFT on slabs in VASP 6.6.1, with no zero-point terms. A learned potential proposed the structures, r²SCAN+rVV10 converged them, and any other method is a single point on those. This sort of step hasn't been checked against measurements. Where 17 saddles from the same search were set against experiments, mostly for small molecules on silicon and metals, r²SCAN+rVV10's energy from the gas was off by 0.38 eV on average (70% of their mean size), and too low in 16. These checks, and any counts of repeated searches, are from calculations in our DFT code, another code. The quickest 26 of 28 steps that were searched afresh in both codes had the same sort of outcome, though in one a search found only a part of the path. Their r²SCAN+rVV10 barriers and other energies differed by a mean 0.018 eV (under 2%), and by at most 0.05 eV but for two reaction energies (0.13 and 0.28 eV), whose searches probably found different products. The other 2 weren't compared. RPBE has no dispersion term, so can put a state that dispersion binds, as it does a large adsorbed molecule, far too high. The methods' agreement is therefore also counted without it."], "members": [{"member": "F", "note": "Its own record lists a doubt. It counts from an adsorbed form off the path, and 1.03 eV of it in r²SCAN+rVV10 is only the rise from there to the path's start. Its path starts after some of the surface's atoms have changed their bonds, whose barrier wasn't calculated. Its path leads to F (on 1 In) + *PH–H, in a form 1.12 eV above the lowest product found in r²SCAN+rVV10. The barrier to that one wasn't calculated.", "r²SCAN+rVV10": 1.09, "HSE06-D3(BJ)": 1.21, "rev-vdW-DF2": 1.07, "RPBE": 1.09}, {"member": "Cl", "note": "Its own record lists a doubt.", "r²SCAN+rVV10": 0.84, "HSE06-D3(BJ)": 0.9, "rev-vdW-DF2": 0.78, "RPBE": 0.77}], "agreement": {"margin": 0.03, "all methods but RPBE": {"on_each_member's_sign": {"agree": 2, "disagree": 0}, "on_each_pair's_order": {"agree": 1, "disagree": 0}}, "all methods": {"on_each_member's_sign": {"agree": 2, "disagree": 0}, "on_each_pair's_order": {"agree": 1, "disagree": 0}}, "HSE06-D3(BJ) against r²SCAN+rVV10": {"on_each_member's_sign": {"agree": 2, "disagree": 0}, "on_each_pair's_order": {"agree": 1, "disagree": 0}, "mean_difference": 0.09, "mean_absolute_difference_as_percent_of_the_mean_size": 9.3, "mean_absolute_difference_in_changes_between_members_as_percent_of_their_mean_size": 24.0}, "rev-vdW-DF2 against r²SCAN+rVV10": {"on_each_member's_sign": {"agree": 2, "disagree": 0}, "on_each_pair's_order": {"agree": 1, "disagree": 0}, "mean_difference": -0.04, "mean_absolute_difference_as_percent_of_the_mean_size": 4.1, "mean_absolute_difference_in_changes_between_members_as_percent_of_their_mean_size": 16.0}, "RPBE against r²SCAN+rVV10": {"on_each_member's_sign": {"agree": 2, "disagree": 0}, "on_each_pair's_order": {"agree": 1, "disagree": 0}, "mean_difference": -0.035, "mean_absolute_difference_as_percent_of_the_mean_size": 3.6, "mean_absolute_difference_in_changes_between_members_as_percent_of_their_mean_size": 28.0}}}, {"quantity": "the saddle's energy from the gas, in eV", "methods_and_checks": ["Plane-wave PAW DFT on slabs in VASP 6.6.1, with no zero-point terms. A learned potential proposed the structures, r²SCAN+rVV10 converged them, and any other method is a single point on those. This sort of step hasn't been checked against measurements. Where 17 saddles from the same search were set against experiments, mostly for small molecules on silicon and metals, r²SCAN+rVV10's energy from the gas was off by 0.38 eV on average (70% of their mean size), and too low in 16. These checks, and any counts of repeated searches, are from calculations in our DFT code, another code. The quickest 26 of 28 steps that were searched afresh in both codes had the same sort of outcome, though in one a search found only a part of the path. Their r²SCAN+rVV10 barriers and other energies differed by a mean 0.018 eV (under 2%), and by at most 0.05 eV but for two reaction energies (0.13 and 0.28 eV), whose searches probably found different products. The other 2 weren't compared. RPBE has no dispersion term, so can put a state that dispersion binds, as it does a large adsorbed molecule, far too high. The methods' agreement is therefore also counted without it."], "members": [{"member": "F", "note": "Its own record lists a doubt. Its path starts after some of the surface's atoms have changed their bonds, whose barrier wasn't calculated. Its path leads to F (on 1 In) + *PH–H, in a form 1.12 eV above the lowest product found in r²SCAN+rVV10. The barrier to that one wasn't calculated.", "r²SCAN+rVV10": -0.15, "HSE06-D3(BJ)": 0.13, "rev-vdW-DF2": -0.02, "RPBE": 0.38}, {"member": "Cl", "note": "Its own record lists a doubt.", "r²SCAN+rVV10": -0.05, "HSE06-D3(BJ)": 0.05, "rev-vdW-DF2": -0.02, "RPBE": 0.45}], "agreement": {"margin": 0.03, "all methods but RPBE": {"on_each_member's_sign": {"agree": 0, "disagree": 2}, "on_each_pair's_order": {"agree": 0, "disagree": 1}}, "all methods": {"on_each_member's_sign": {"agree": 0, "disagree": 2}, "on_each_pair's_order": {"agree": 0, "disagree": 1}}, "HSE06-D3(BJ) against r²SCAN+rVV10": {"on_each_member's_sign": {"agree": 0, "disagree": 2}, "on_each_pair's_order": {"agree": 0, "disagree": 1}, "mean_difference": 0.19, "mean_absolute_difference_as_percent_of_the_mean_size": 190.0, "mean_absolute_difference_in_changes_between_members_as_percent_of_their_mean_size": 180.0}, "rev-vdW-DF2 against r²SCAN+rVV10": {"on_each_member's_sign": {"agree": 0, "disagree": 0, "too_close_to_tell": 2}, "on_each_pair's_order": {"agree": 0, "disagree": 0, "too_close_to_tell": 1}, "mean_difference": 0.08, "mean_absolute_difference_as_percent_of_the_mean_size": 80.0, "mean_absolute_difference_in_changes_between_members_as_percent_of_their_mean_size": 100.0}, "RPBE against r²SCAN+rVV10": {"on_each_member's_sign": {"agree": 0, "disagree": 2}, "on_each_pair's_order": {"agree": 1, "disagree": 0}, "mean_difference": 0.515, "mean_absolute_difference_as_percent_of_the_mean_size": 515.0, "mean_absolute_difference_in_changes_between_members_as_percent_of_their_mean_size": 30.0}}}, {"quantity": "the adsorption energy, in eV", "methods_and_checks": ["Plane-wave PAW DFT on slabs in VASP 6.6.1, with no zero-point terms. A learned potential proposed the structures, r²SCAN+rVV10 converged them, and any other method is a single point on those. This sort of step hasn't been checked against measurements. Where 17 saddles from the same search were set against experiments, mostly for small molecules on silicon and metals, r²SCAN+rVV10's energy from the gas was off by 0.38 eV on average (70% of their mean size), and too low in 16. These checks, and any counts of repeated searches, are from calculations in our DFT code, another code. The quickest 26 of 28 steps that were searched afresh in both codes had the same sort of outcome, though in one a search found only a part of the path. Their r²SCAN+rVV10 barriers and other energies differed by a mean 0.018 eV (under 2%), and by at most 0.05 eV but for two reaction energies (0.13 and 0.28 eV), whose searches probably found different products. The other 2 weren't compared. RPBE has no dispersion term, so can put a state that dispersion binds, as it does a large adsorbed molecule, far too high. The methods' agreement is therefore also counted without it."], "members": [{"member": "F", "note": "Its own record lists a doubt. Its path starts after some of the surface's atoms have changed their bonds, whose barrier wasn't calculated.", "r²SCAN+rVV10": -1.23, "HSE06-D3(BJ)": -1.08, "rev-vdW-DF2": -1.09, "RPBE": -0.71}, {"member": "Cl", "note": "Its own record lists a doubt.", "r²SCAN+rVV10": -0.89, "HSE06-D3(BJ)": -0.86, "rev-vdW-DF2": -0.8, "RPBE": -0.32}], "agreement": {"margin": 0.03, "all methods but RPBE": {"on_each_member's_sign": {"agree": 2, "disagree": 0}, "on_each_pair's_order": {"agree": 1, "disagree": 0}}, "all methods": {"on_each_member's_sign": {"agree": 2, "disagree": 0}, "on_each_pair's_order": {"agree": 1, "disagree": 0}}, "HSE06-D3(BJ) against r²SCAN+rVV10": {"on_each_member's_sign": {"agree": 2, "disagree": 0}, "on_each_pair's_order": {"agree": 1, "disagree": 0}, "mean_difference": 0.09, "mean_absolute_difference_as_percent_of_the_mean_size": 8.5, "mean_absolute_difference_in_changes_between_members_as_percent_of_their_mean_size": 35.3}, "rev-vdW-DF2 against r²SCAN+rVV10": {"on_each_member's_sign": {"agree": 2, "disagree": 0}, "on_each_pair's_order": {"agree": 1, "disagree": 0}, "mean_difference": 0.115, "mean_absolute_difference_as_percent_of_the_mean_size": 10.8, "mean_absolute_difference_in_changes_between_members_as_percent_of_their_mean_size": 14.7}, "RPBE against r²SCAN+rVV10": {"on_each_member's_sign": {"agree": 2, "disagree": 0}, "on_each_pair's_order": {"agree": 1, "disagree": 0}, "mean_difference": 0.545, "mean_absolute_difference_as_percent_of_the_mean_size": 51.4, "mean_absolute_difference_in_changes_between_members_as_percent_of_their_mean_size": 14.7}}}, {"quantity": "the reaction energy, in eV", "methods_and_checks": ["Plane-wave PAW DFT on slabs in VASP 6.6.1, with no zero-point terms. A learned potential proposed the structures, r²SCAN+rVV10 converged them, and any other method is a single point on those. This sort of step hasn't been checked against measurements. Where 17 saddles from the same search were set against experiments, mostly for small molecules on silicon and metals, r²SCAN+rVV10's energy from the gas was off by 0.38 eV on average (70% of their mean size), and too low in 16. These checks, and any counts of repeated searches, are from calculations in our DFT code, another code. The quickest 26 of 28 steps that were searched afresh in both codes had the same sort of outcome, though in one a search found only a part of the path. Their r²SCAN+rVV10 barriers and other energies differed by a mean 0.018 eV (under 2%), and by at most 0.05 eV but for two reaction energies (0.13 and 0.28 eV), whose searches probably found different products. The other 2 weren't compared. RPBE has no dispersion term, so can put a state that dispersion binds, as it does a large adsorbed molecule, far too high. The methods' agreement is therefore also counted without it."], "members": [{"member": "F", "note": "Its own record lists a doubt. Its path starts after some of the surface's atoms have changed their bonds, whose barrier wasn't calculated. Its path ends as F (on 1 In) + *PH–H. It's to the lowest product found, which is at another bond or site than the path. The path's own is -0.26 eV in r²SCAN+rVV10. The lowest product also has In40–F61 formed, and In40–P55 parted, which its energy includes. ", "r²SCAN+rVV10": -1.39, "HSE06-D3(BJ)": -0.93, "rev-vdW-DF2": -1.09, "RPBE": -0.59}, {"member": "Cl", "note": "Its own record lists a doubt. Its path ends as Cl (on 1 In) + *PH–H. It's to the lowest product found, which is at another bond or site than the path. The path's own is -0.56 eV in r²SCAN+rVV10. The lowest product also has In40–P55 and In49–P55 parted, which its energy includes. The lowest product found is Cl (on 3 In) + *PH–H. ", "r²SCAN+rVV10": -0.9, "HSE06-D3(BJ)": -0.76, "rev-vdW-DF2": -0.85, "RPBE": -0.51}], "agreement": {"margin": 0.03, "all methods but RPBE": {"on_each_member's_sign": {"agree": 2, "disagree": 0}, "on_each_pair's_order": {"agree": 1, "disagree": 0}}, "all methods": {"on_each_member's_sign": {"agree": 2, "disagree": 0}, "on_each_pair's_order": {"agree": 1, "disagree": 0}}, "HSE06-D3(BJ) against r²SCAN+rVV10": {"on_each_member's_sign": {"agree": 2, "disagree": 0}, "on_each_pair's_order": {"agree": 1, "disagree": 0}, "mean_difference": 0.3, "mean_absolute_difference_as_percent_of_the_mean_size": 26.2, "mean_absolute_difference_in_changes_between_members_as_percent_of_their_mean_size": 65.3}, "rev-vdW-DF2 against r²SCAN+rVV10": {"on_each_member's_sign": {"agree": 2, "disagree": 0}, "on_each_pair's_order": {"agree": 1, "disagree": 0}, "mean_difference": 0.175, "mean_absolute_difference_as_percent_of_the_mean_size": 15.3, "mean_absolute_difference_in_changes_between_members_as_percent_of_their_mean_size": 51.0}, "RPBE against r²SCAN+rVV10": {"on_each_member's_sign": {"agree": 2, "disagree": 0}, "on_each_pair's_order": {"agree": 1, "disagree": 0}, "mean_difference": 0.595, "mean_absolute_difference_as_percent_of_the_mean_size": 52.0, "mean_absolute_difference_in_changes_between_members_as_percent_of_their_mean_size": 83.7}}}]}